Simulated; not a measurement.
{"material": "amorphous Hf₃₅Ti₃₄Sc₃₁ oxide", "family": "amorphous high-κ oxides", "design": {"base": "Ti", "second": "Hf", "second_percent": 35, "third": "Sc", "third_percent": 31, "fourth": null, "fourth_percent": 0, "nitrogen": 0}, "nominal_atomic_percent": {"Hf": 12.3, "O": 64.85, "Sc": 10.9, "Ti": 11.95}, "method": "One cell of this glass, which learned potentials quenched from the melt and DFT then relaxed. One cell's values scatter about the glass's. Springs kept the hot anions from pairing. So fast a quench leaves more disorder than a real glass has, and the composition may really crystallise or unmix. VASP then calculated the cells in r²SCAN+rVV10 at one k-point, without spin. A cell counts as relaxed if no force is over 0.15 eV/Å. A learned potential proposes how the ions follow a strain or a field, and directions in which it slides are pinned. That can leave one cell's modulus a fifth too high. The moduli are Voigt's averages, an upper bound. Neighbours are counted within 1.32 times the cation's usual distance to its three nearest anions, and their means are over the cations. The mean bond length averages each kind of bond's median. The formation energy is from the elements' crystals and molecules, whose runs had their own cutoff and k-meshes, with no correction. The electrons' responses are plain r²SCAN's. The spectrum is of independent electrons on a finer mesh, with the empty bands raised by HSE06's shift. Tauc's line is fitted where α is 30,000 to 200,000 per cm, and no gap is given where it ends well below the cells' lowest transitions. The index is at 633 nm, from ε∞ in a finite field, with that spectrum's dispersion.", "check_against_measurements": {"summary": "Against measurements on dense films and bulk glasses of oxides and oxynitrides, this method's mean error, and its root-mean-square error in a change, were: density 1% low and 5% (45 cases); Young's modulus 18% low and 21% (29 cases); index 1% high and 3% (34 cases); dielectric constant κ 3% low and 37% (76 cases); Tauc gap 13% low and 23% (31 cases, and 1 with no value). Over amorphous materials of all sorts, they were 1% high and 2% for 50 bond lengths, and 1% high and 13% for 53 coordination numbers. No formation energy or thermal conductivity was compared.", "properties": {"density": {"bar": "met", "least_change_taken_as_resolved": "12%"}, "Young's modulus": {"bar": "missed, with an error in a change of 21% (23% among films), against a bar of 11% and 64% for predicting no change", "least_change_taken_as_resolved": "26%"}, "refractive index": {"bar": "missed, with an error in a change of 4.1% among films, against a bar of 3.5% and 19% for predicting no change", "least_change_taken_as_resolved": "7%"}, "dielectric constant κ": {"bar": "missed, with an error in a change of 37% (45% among films), against a bar of 15% and 90% for predicting no change", "least_change_taken_as_resolved": "57%"}, "Tauc gap": {"bar": "missed, with an error in a change of 23%, against a bar of 9% and 39% for predicting no change", "least_change_taken_as_resolved": "26%"}, "mean bond length": {"bar": "missed, with an error in a change of 2.7% among films, against a bar of 2% and 22% for predicting no change", "least_change_taken_as_resolved": "4%"}, "mean coordination number": {"bar": "missed, with an error in a change of 13% (15% among films), against a bar of 10% and 69% for predicting no change", "least_change_taken_as_resolved": "17%"}}}, "atoms_in_the_cell": {"Hf": 12, "O": 63, "Sc": 10, "Ti": 12}, "density_g_per_cm3": 6.043, "youngs_modulus_gpa": 112.096, "mean_coordination": 5.912, "mean_bond_length_angstrom": 2.054, "formation_energy_ev_per_atom": -3.6, "static_dielectric_constant": 25.63, "refractive_index": 2.194, "tauc_gap_ev": 4.359, "bulk_modulus_gpa": 98.097, "shear_modulus_gpa": 42.799, "electronic_dielectric_constant": 4.616, "hse06_gap_between_levels_at_gamma_ev": 4.051, "failures": [], "structure_from_the_learned_potential": {"cubic_cell_side_angstrom": 10.465, "positions_angstrom": {"Hf": [[1.459, 8.193, 7.024], [0.76, 5.37, 9.713], [3.952, 6.982, 8.975], [1.934, 8.485, 3.702], [8.828, 8.774, 4.619], [3.966, 10.272, 2.135], [4.824, 7.877, 5.163], [6.329, 4.907, 7.962], [6.453, 7.662, 1.921], [3.507, 3.22, 8.632], [9.74, 6.149, 6.777], [3.581, 5.01, 5.761]], "O": [[4.203, 1.126, 4.911], [5.205, 1.381, 2.416], [2.709, 8.882, 8.662], [10.38, 9.107, 0.516], [0.303, 7.466, 2.785], [9.833, 2.398, 4.604], [7.427, 3.616, 4.73], [1.015, 6.955, 5.431], [4.277, 9.148, 3.781], [4.785, 3.797, 7.072], [5.469, 5.96, 5.985], [7.3, 4.908, 9.99], [5.229, 6.445, 0.944], [5.2, 2.607, 9.701], [7.698, 8.213, 0.12], [4.024, 4.301, 1.705], [7.264, 3.803, 1.902], [1.924, 4.256, 4.63], [4.76, 9.432, 6.759], [7.518, 3.119, 8.044], [4.843, 8.625, 9.794], [5.774, 9.507, 1.537], [9.913, 6.327, 0.39], [8.233, 8.983, 2.632], [1.679, 1.587, 5.425], [3.228, 0.224, 0.09], [3.271, 6.844, 7.074], [8.67, 0.097, 5.899], [5.955, 0.052, 8.754], [2.895, 8.265, 1.87], [1.945, 2.351, 2.306], [0.6, 9.923, 8.014], [1.956, 3.623, 9.952], [7.527, 1.578, 0.27], [9.858, 1.819, 2.093], [2.421, 9.321, 5.621], [6.426, 1.381, 6.169], [7.554, 1.389, 3.571], [8.479, 0.89, 8.468], [8.066, 6.463, 1.977], [6.064, 6.963, 3.731], [10.16, 4.62, 5.601], [8.86, 6.757, 4.752], [10.179, 2.255, 7.121], [3.345, 6.716, 4.294], [6.022, 6.908, 8.488], [0.646, 6.816, 8.253], [7.823, 5.643, 6.866], [9.923, 3.801, 0.225], [4.509, 4.985, 9.24], [3.384, 1.201, 7.898], [6.768, 8.929, 5.219], [1.761, 5.164, 2.326], [2.229, 3.955, 7.128], [10.01, 4.634, 8.262], [2.477, 6.424, 10.209], [9.554, 4.502, 2.757], [7.665, 9.006, 7.775], [0.47, 1.396, 10.05], [2.125, 10.385, 2.951], [9.764, 8.317, 6.608], [4.379, 3.842, 4.262], [0.109, 9.636, 4.193]], "Sc": [[8.317, 2.186, 6.069], [5.719, 2.248, 4.239], [9.484, 2.755, 8.888], [0.627, 1.033, 3.65], [5.626, 4.286, 0.607], [0.409, 5.628, 3.871], [3.268, 6.356, 1.617], [7.121, 0.47, 1.914], [1.258, 9.987, 9.936], [7.168, 5.64, 4.849]], "Ti": [[3.107, 0.566, 6.057], [8.479, 4.961, 1.014], [2.868, 3.787, 2.984], [9.292, 10.001, 7.522], [0.841, 3.211, 6.029], [6.649, 8.483, 9.22], [8.668, 2.963, 3.212], [6.476, 10.099, 6.608], [6.767, 1.693, 9.177], [4.043, 10.171, 9.014], [9.541, 7.868, 1.448], [0.692, 2.563, 0.897]]}}, "structure_relaxed_by_dft": {"cubic_cell_side_angstrom": 10.467, "positions_angstrom": {"Hf": [[1.473, 8.174, 7.035], [0.764, 5.383, 9.725], [3.961, 6.978, 9.006], [1.924, 8.498, 3.702], [8.838, 8.76, 4.628], [3.978, 10.283, 2.13], [4.819, 7.885, 5.166], [6.319, 4.908, 7.943], [6.44, 7.68, 1.937], [3.502, 3.214, 8.618], [9.737, 6.146, 6.788], [3.558, 5.022, 5.762]], "O": [[4.211, 1.125, 4.941], [5.217, 1.388, 2.432], [2.717, 8.876, 8.662], [10.392, 9.12, 0.529], [0.292, 7.469, 2.787], [9.844, 2.404, 4.602], [7.427, 3.614, 4.744], [1.011, 6.941, 5.443], [4.344, 9.153, 3.761], [4.771, 3.797, 7.062], [5.456, 5.958, 5.985], [7.302, 4.914, 9.998], [5.212, 6.472, 0.928], [5.204, 2.613, 9.692], [7.713, 8.201, 0.141], [4.03, 4.314, 1.717], [7.262, 3.799, 1.898], [1.912, 4.261, 4.62], [4.771, 9.418, 6.776], [7.515, 3.136, 8.034], [4.854, 8.633, 9.784], [5.785, 9.528, 1.495], [9.906, 6.333, 0.398], [8.22, 8.986, 2.646], [1.67, 1.571, 5.426], [3.236, 0.211, 0.091], [3.269, 6.824, 7.096], [8.706, 0.086, 5.882], [5.961, 0.053, 8.748], [2.884, 8.285, 1.874], [1.945, 2.348, 2.29], [0.61, 9.918, 8.016], [1.952, 3.627, 9.936], [7.536, 1.575, 0.253], [9.857, 1.831, 2.092], [2.458, 9.289, 5.62], [6.453, 1.36, 6.161], [7.565, 1.399, 3.58], [8.467, 0.903, 8.412], [8.047, 6.471, 1.98], [6.059, 6.958, 3.736], [10.153, 4.62, 5.608], [8.878, 6.739, 4.738], [10.182, 2.284, 7.13], [3.33, 6.732, 4.279], [6.025, 6.9, 8.504], [0.654, 6.817, 8.266], [7.812, 5.664, 6.858], [9.929, 3.816, 0.225], [4.511, 4.977, 9.234], [3.381, 1.196, 7.896], [6.797, 8.892, 5.261], [1.745, 5.156, 2.315], [2.22, 3.955, 7.123], [9.997, 4.649, 8.275], [2.479, 6.423, 10.232], [9.546, 4.51, 2.758], [7.686, 8.997, 7.805], [0.46, 1.39, 10.058], [2.162, 10.406, 3.002], [9.769, 8.311, 6.605], [4.364, 3.847, 4.264], [0.116, 9.638, 4.192]], "Sc": [[8.335, 2.174, 6.061], [5.718, 2.26, 4.251], [9.463, 2.783, 8.895], [0.624, 1.03, 3.641], [5.615, 4.289, 0.595], [0.382, 5.638, 3.877], [3.264, 6.365, 1.65], [7.132, 0.479, 1.914], [1.269, 9.992, 9.937], [7.166, 5.642, 4.845]], "Ti": [[3.087, 0.56, 6.059], [8.472, 4.976, 1.016], [2.858, 3.788, 2.982], [9.31, 9.994, 7.512], [0.838, 3.209, 6.014], [6.665, 8.468, 9.236], [8.668, 2.967, 3.207], [6.481, 10.087, 6.628], [6.769, 1.694, 9.164], [4.053, 10.161, 9.011], [9.534, 7.872, 1.443], [0.697, 2.575, 0.885]]}}, "run_times": ["melt and quench on the learned potential PET-MAD-S 1.6 (with VASP's single points, to correct its pressure), 6 runs (97 to 102 atoms): 6,705 to 11,415 s each on 4 vCPUs (AMD EPYC).", "r²SCAN+rVV10 relaxation in VASP, 6 runs (97 to 102 atoms): 357 to 2,553 s each on 16 vCPUs (AMD EPYC, Intel Xeon).", "r²SCAN response to a field in VASP, 4 runs (97 to 102 atoms): 2,453 to 3,285 s each on 16 vCPUs (AMD EPYC, Intel Xeon).", "r²SCAN+rVV10 force constants in VASP, 4 runs (97 to 102 atoms): 913 to 1,153 s each on 16 vCPUs (AMD EPYC).", "r²SCAN+rVV10 elastic constants in VASP, 6 runs (97 to 102 atoms): 990 to 2,849 s each on 16 vCPUs (AMD EPYC, Intel Xeon).", "HSE06 levels in VASP, 4 runs (97 to 102 atoms): 291 to 411 s each on 16 vCPUs (AMD EPYC).", "r²SCAN optical spectrum in VASP, 4 runs (97 to 102 atoms): 854 to 1,921 s each on 16 vCPUs (AMD EPYC, Intel Xeon)."]}